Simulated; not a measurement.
{"formula": "Ba3SrSb2O9", "space_group": "P-1", "property": "lattice thermal conductivity", "of": {"temperature_K": 300}, "method": {"name": "the phonons' Boltzmann equation with three-phonon, four-phonon and isotope scattering, and wave-like tunnelling between branches, on forces from r²SCAN", "program": "The DFT code, phono3py 4.13 and FourPhonon 1.3, with our own scripts for the force constants", "known_error": "In our test of r²SCAN near 300 K on 7 crystals with such strongly damped phonons, it was typically a factor of 1.4 from the measured value, and mostly too low."}, "notes": ["The conductivity is a mean over directions, for the perfect lattice as it is at 0 K, whether or not that survives to this temperature.", "The force constants were fitted to the forces in 142 randomly displaced supercells, with Born charges found by perturbation theory with r²SCAN.", "The strongest bonds set the cubic forces' share, which says little of a loosely held atom.", "The carriers' medians are weighted by the heat that each mode carries, and that of the free path needn't be the product of the other two. These medians follow whichever modes still carry the heat, so more scattering can raise them.", "Branches are counted from the lowest at each wavevector.", "The phonons' mesh has 147 wavevectors, and a listed mode's share of the heat is that of all its equivalent wavevectors together. The modes nearest Γ also stand for the longer waves that the mesh misses, so their shares, and those of the lowest frequencies, depend on the mesh. The four-phonon rates are sampled at random, so the lifetime and share of a mode that is scattered mostly that way can be far off.", "Tunnelling between branches is in the conductivity, and is left out of the shares of the heat and of the medians.", "An element's sites are numbered in the order in which the structure lists them.", "Wavevectors q are in the reciprocal axes of the conventional cell.", "The values leave out spin–orbit coupling.", "The remaining notes are on the crystal's structure and ground state.", "The gap in r²SCAN is typically 20 to 30% too narrow, by our tests."], "caution": "Some of these results are doubtful; see the notes after them.", "values": {"conductivity_W_per_m_K": 0.78, "conductivity_by_axis_W_per_m_K": {"a": 0.76, "b": 0.8, "c": 0.81}, "principal_conductivities_W_per_m_K": [0.72, 0.77, 0.86], "isotopically_pure_conductivity_W_per_m_K": 0.78, "conductivity_in_100_nm_grains_W_per_m_K": 0.76, "conductivity_by_axis_within_one_100_nm_grain_W_per_m_K": {"a": 0.74, "b": 0.76, "c": 0.78}, "frequency_below_which_heat_is_carried_in_100_nm_grains_cm-1": {"50%": 64, "90%": 425}, "percent_of_heat_by_the_lowest_three_branches_in_100_nm_grains": 33, "lattice_thermal_diffusivity_mm2_per_s": 0.38, "isochoric_heat_capacity_MJ_per_m3_K": 2.07, "heat_carriers": {"median_free_path_nm": 1.6, "median_speed_km_per_s": 1.6, "median_lifetime_ps": 1.5, "percent_of_heat_capacity_that_carries_half_the_heat": 2.5}, "frequency_below_which_heat_is_carried_cm-1": {"50%": 56, "90%": 417}, "percent_of_heat_by_frequency_cm-1": {"0 to 100": 63, "100 to 200": 12, "200 to 300": 3, "300 to 400": 11, "400 to 500": 5, "500 to 600": 3, "over 600": 3}, "percent_of_heat_by_branch": {"1": 10, "2": 21, "3": 5, "4": 5, "5": 8, "6": 2, "7 to 90": 49}, "modes_that_carry_the_most_heat": [{"branch": 5, "at": "q = (0, 0, 1/3)", "equivalent_wavevectors": 2, "frequency_cm-1": 37, "speed_km_per_s": 4.0, "lifetime_ps": 5.9, "percent_of_heat": 5.0}, {"branch": 2, "at": "q = (0, 1/7, 0)", "equivalent_wavevectors": 2, "frequency_cm-1": 24, "speed_km_per_s": 2.5, "lifetime_ps": 14, "percent_of_heat": 5.0}, {"branch": 2, "at": "q = (1/7, −1/7, 0)", "equivalent_wavevectors": 2, "frequency_cm-1": 24, "speed_km_per_s": 2.5, "lifetime_ps": 9.5, "percent_of_heat": 3.4}, {"branch": 2, "at": "q = (0, 0, 1/3)", "equivalent_wavevectors": 2, "frequency_cm-1": 18, "speed_km_per_s": 2.5, "lifetime_ps": 8.9, "percent_of_heat": 2.9}, {"branch": 1, "at": "q = (1/7, 0, 0)", "equivalent_wavevectors": 2, "frequency_cm-1": 21, "speed_km_per_s": 2.3, "lifetime_ps": 7.5, "percent_of_heat": 2.2}, {"branch": 2, "at": "q = (1/7, 0, 0)", "equivalent_wavevectors": 2, "frequency_cm-1": 23, "speed_km_per_s": 2.3, "lifetime_ps": 4.9, "percent_of_heat": 1.6}, {"branch": 2, "at": "q = (−1/7, 1/7, 1/3)", "equivalent_wavevectors": 2, "frequency_cm-1": 30, "speed_km_per_s": 2.2, "lifetime_ps": 6.2, "percent_of_heat": 1.5}, {"branch": 2, "at": "q = (1/7, −1/7, 1/3)", "equivalent_wavevectors": 2, "frequency_cm-1": 28, "speed_km_per_s": 2.1, "lifetime_ps": 6.8, "percent_of_heat": 1.5}], "heat_capacity_weighted_anharmonic_linewidth_percent_of_frequency": 5.8, "cubic_forces_at_classical_thermal_displacements_percent_of_harmonic": 16, "four_phonon_percent_of_heat_carrying_phonons_scattering": 19, "tunnelling_percent_of_conductivity": 52}, "structure": {"cell": {"a": 6.114, "b": 6.118, "c": 15.173, "alpha": 90.17, "beta": 91.99, "gamma": 119.79}, "sites": [["Ba", "2i", 0.0115, 1.005, 0.2498], ["Ba", "2i", 0.3087, 0.6465, 0.9067], ["Ba", "2i", 0.3567, 0.6781, 0.5976], ["Sr", "1a", 0, 0, 0], ["Sr", "1b", 0, 0, 0.5], ["Sb", "2i", 0.3087, 0.6493, 0.344], ["Sb", "2i", 0.3591, 0.6874, 0.1562], ["O", "2i", 0.0542, 0.5641, 0.2346], ["O", "2i", 0.0815, 0.327, 0.3939], ["O", "2i", 0.1761, 0.8421, 0.3981], ["O", "2i", 0.1774, 0.3999, 0.0767], ["O", "2i", 0.2756, 0.908, 0.0906], ["O", "2i", 0.3131, 0.1996, 0.891], ["O", "2i", 0.4151, 0.2602, 0.5713], ["O", "2i", 0.4378, 0.486, 0.2544], ["O", "2i", 0.5151, 0.9468, 0.2612]], "relaxed_in": "r²SCAN", "starting_structure": "a measured one from the Crystallography Open Database"}, "ground_state": {"method": "r²SCAN", "program": "dft", "energy_above_hull_meV_per_atom": 0, "magnetic_order": "none"}, "notes_on_the_results": {"notes": ["The direction of the lowest principal value lies 34° from a.", "The conductivity would be 16% higher without four-phonon scattering, and unchanged in the relaxation-time approximation.", "Our own correction for the longest sound waves, which phono3py's mesh samples poorly, gives 7% of the conductivity.", "The grains' walls are taken to scatter every phonon. The conductivity in grains includes 0.41 W/(m K) of tunnelling, which was calculated again with the walls' scattering added to the modes' widths. The values by axis within one grain include tunnelling.", "Tunnelling isn't calculated again for the mean values without four-phonon scattering and with one isotope of each element, but is held at 0.41 W/(m K).", "By the fitted force constants, the lowest optical mode at Γ is 26 cm⁻¹, moving the atoms mostly along b, with 34% of its kinetic energy on O (11% on O5), 34% on Ba (18% on Ba2 and 11% on Ba3), 20% on Sb (12% on Sb2) and 12% on Sr; and the lowest mode of the waves that double the cell, at q = (0, 0, 1/2), is 17 cm⁻¹, moving the atoms mostly along b, with 33% of its kinetic energy on Ba (30% on Ba2), 30% on O (10% on O4), 25% on Sb (25% on Sb2) and 12% on Sr (12% on Sr1). Under 40 cm⁻¹ the fit can be off by tens of cm⁻¹, and can hide a weak instability. A mode can be low because its atoms are heavy, so these shares needn't show which atom is held most loosely.", "At 300 K its phonons are strongly damped. Heat then also shifts their frequencies, which is left out, and can change the value by a third or more.", "In its harmonic spectrum, by frozen waves, a mode at Γ or on the zone's boundary is too soft, beside the calculation's noise, to be sure of its frequency or that it's real."]}, "run_times": {"this_property": ["Drawing of randomly displaced supercells: 6 s on 4 vCPUs (Intel Xeon).", "r²SCAN single point, 146 runs: from 8 s (90 atoms, 2 k-points) to 49 s (120 atoms, 4 k-points) on 16 vCPUs, summing to 44 min.", "r²SCAN DFPT permittivity and Born charges with their ground state (30 atoms, 24 k-points, further k-points of its own for the field's response): 39 s on 16 vCPUs (AMD EPYC).", "phono3py and FourPhonon, phonon Boltzmann transport with three-phonon scattering and randomly sampled four-phonon processes, after a fit of force constants to given forces (30 atoms, 147 three-phonon q-points): 26 min on 32 vCPUs (AMD EPYC).", "Together these used 26 vCPU-hours."]}}